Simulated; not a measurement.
{"formula": "NaGaUO5", "space_group": "C2/c", "property": "Bader charges", "method": {"name": "r²SCAN, with Bader's analysis of the density", "program": "our DFT code", "known_error": "In our tests on over 100 crystals, our DFT code's and VASP's mean charges of an element differed by 0.01 e in the median, and by about 0.3 e at most, in perchlorates, where our DFT code's match a calculation with all the electrons."}, "notes": ["Sites are numbered by element in the order of the structure's list, and are given only where an element's atoms differ by 0.05 e or more.", "A Bader charge is not an oxidation state: in a salt it's usually smaller, and in an alloy it also counts how the atoms share the space.", "Our own script averages the atoms' charges, and gives any maximum of the density on a bond between two like atoms of a non-metal or metalloid to those atoms.", "The values leave out spin–orbit coupling.", "The remaining notes are on the crystal's structure and ground state.", "Where empty 5f levels set the gap, that in r²SCAN can be far narrower than a hybrid functional's, and we haven't tested it against measurement.", "With spin–orbit coupling a gap in r²SCAN is usually too narrow, so it needn't be nearer the real one than the gap without."], "values": {"mean_charges_e": {"Na": 0.91, "Ga": 1.96, "U": 3.05, "O": -1.18}, "charges_of_unlike_sites_e": {"O1": -1.13, "O2": -1.21, "O3": -1.19}, "mean_basin_volumes_Å3": {"Na": 9.5, "Ga": 9.1, "U": 14.1, "O": 16.8}}, "structure": {"cell": {"a": 6.982, "b": 9.335, "c": 7.881, "beta": 114.82}, "sites": [["Na", "4e", 0, 0.3348, 0.25], ["Ga", "4e", 0, 0.6872, 0.25], ["U", "4a", 0, 0, 0], ["O", "4e", 0, 0.0816, 0.25], ["O", "8f", 0.1109, 0.1972, 0.6249], ["O", "8f", 0.1931, 0.4366, 0.9148]], "relaxed_in": "r²SCAN", "starting_structure": "a calculated one from the Alexandria database"}, "ground_state": {"method": "r²SCAN", "program": "our DFT code", "energy_above_hull_meV_per_atom": 63, "magnetic_order": "none"}, "run_times": {"this_property": ["Our DFT code, r²SCAN single point with Bader charges (16 atoms, 180 k-points): 17 s on 16 vCPUs (Intel Xeon)."]}}